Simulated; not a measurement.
{"property": "adsorption energy", "adsorbate": "Hf(NEtMe)4", "adsorbate_name": "tetrakis(ethylmethylamido)hafnium", "adsorbate_formula": "C12H32HfN4", "surface": "a free monolayer of WS₂", "series": ["Adsorption of compounds of Hf on a free monolayer of WS₂, changing the ligands", "Adsorption of Hf(NEtMe)4 on layered materials, changing the material"], "definition": "The energy of the slab with one adsorbate, less those of the relaxed clean slab and the free adsorbate, so that a negative one means binding. It has no zero-point, thermal or spin–orbit term.", "method": "Plane-wave PAW DFT, with a dipole correction and Gaussian smearing of 0.01 eV, extrapolated to none. r²SCAN+rVV10 relaxed the slabs at a cutoff of 570 eV with a shifted 2×2 mesh. rev-vdW-DF2, RPBE-D3, HSE06-D3 and ωB97M-V are self-consistent single points on those structures, at 510 eV (570 for ωB97M-V). D3 is the dftd3 library's, with zero damping for RPBE and Becke–Johnson damping for HSE06. The free adsorbate is in a box, at Γ, relaxed from a conformer that the learned potential OrbMol chose. The DFT code's cutoffs are the middle of a smooth edge, and its single points have its search for lower electronic states. The slab's runs have no spin, and that with the adsorbate was tested for a magnetic state.", "slab": "The sheet has the bulk crystal's lattice, and one atom is held so that it can't drift. Its cell has 32 S and 16 W, and one adsorbate on one side, which is 0.72 per nm².", "search": "The learned potential PET-MAD with D3 and another learned potential proposed poses from 240 starts and 48 further moves. DFT took a few steps in 10 trials, and went on to relax 4. The search was for the whole molecule, and didn't look for its reactions, whose products may lie much lower. Starts were put in contact, so a barrier may lie between the gas and a structure here.", "known_errors": "Against 9 measured energies of hydrocarbons, N₂ and CO on graphite or graphene, r²SCAN+rVV10 passed our check. It missed them by 0.01 eV on average (3% of their mean), and changes between like cases by 0.02 eV (7%). The other methods' errors in the energies were 6% in rev-vdW-DF2 and 6% in RPBE-D3. None of those adsorbates had Hf, so this case counts as unchecked. In 76 adsorptions of molecules on silicon and, less often, its oxide and nitride, mostly weak ones, the mean differences from our values corrected to CCSD(T) were 8% (0.05 eV) for r²SCAN+rVV10, 10% for rev-vdW-DF2, 12% for ωB97M-V, 15% for RPBE-D3 and 17% for HSE06-D3. In 70 random cases, two searches that were at least as thorough as this one differed by over 0.05 eV in five (by up to 1.2 eV, or about 50%), and in a sixth only one of them found a minimum with the molecule whole. So a lower structure is missed in a few per cent or more. In 25 cases, 1.3 to 2 times the area moved the energy by 0.02 eV on average (1%), and 0.19 at most. In 27 cases on nine crystalline faces, a slab half as thick again moved it by 0.01 eV on average (1%) and 0.08 at most, but on rutile TiO₂(110) the thickness moved it by up to 0.3 eV (12%).", "adsorption_energy_eV": {"r²SCAN+rVV10": -0.83, "rev-vdW-DF2": -0.78, "RPBE-D3": -1.0, "HSE06-D3": -1.32, "ωB97M-V": -1.04}, "agreement": "The 5 functionals agree on the sign. They span 0.54 eV, or 65% of r²SCAN+rVV10's value.", "log10_of_the_desorption_rate_per_s": {"about": "Only an estimate, which takes the binding energy for the barrier. Its prefactor of 1e16 per second is assumed, and could be off by two or three powers of ten. Each 0.1 eV of error in the energy is about another, and r²SCAN+rVV10 mostly binds too strongly, so the true rate is probably higher, and may lie outside the range. A reaction may come first.", "150 °C": {"r²SCAN+rVV10": 6, "range_over_the_functionals": [0, 7]}, "300 °C": {"r²SCAN+rVV10": 9, "range_over_the_functionals": [4, 9]}}, "in_r²SCAN+rVV10": {"geometry": {"about": "A bond here is a distance within 0.4 Å of the sum of two covalent radii, or 0.3 Å with H.", "binding": "No atom of it is within bonding distance of the surface, and it has no ordinary hydrogen bond.", "pair_that_comes_nearest_to_a_bond_ang": {"adsorbate Hf to surface S": 4.0}, "height_of_its_lowest_C_over_the_outermost_S_ang": 3.14, "its_most_changed_bonds_free_and_adsorbed_ang": {"Hf–N": [[2.038, 2.056], [2.032, 2.044], [2.05, 2.056], [2.047, 2.044]], "C–N": [[1.451, 1.463], [1.45, 1.458], [1.45, 1.445], [1.448, 1.452]]}, "largest_move_in_the_slab_but_for_H_ang": {"S": 0.01}, "shortest_distance_to_its_periodic_images_ang": 4.08}, "parts_of_the_energy_eV": {"straining_the_slab": 0.0, "straining_the_adsorbate": 0.3, "between_its_periodic_images_without_the_slab": -0.03, "joining_the_two_in_those_shapes": -1.1}, "rVV10's_term_within_the_whole_eV": -0.86, "bader_charges_e": {"net_on_the_adsorbate's_atoms": 0.03}, "dipole_of_the_free_adsorbate_debye": 0.35, "shift_of_the_vacuum_level_on_adsorption_eV": -0.24, "structure": {"about": "In Å, from the slab's nearest atom, with z along the outward normal.", "cell_ang": [[12.682, 0.0, 0.0], [-6.341, 10.983, 0.0], [0.0, 0.0, 27.0]], "adsorbate": ["Hf 2.06 -3.18 3.96", "C -1.46 -5.21 3.42", "C -0.22 -4.89 4.26", "N 1.04 -4.91 3.52", "C 1.39 -6.25 3.14", "H -1.54 -4.53 2.57", "H -1.43 -6.23 3.03", "H -2.37 -5.11 4.02", "H -0.17 -5.59 5.11", "H -0.37 -3.89 4.71", "H 2.34 -6.27 2.60", "H 1.50 -6.91 4.02", "H 0.65 -6.71 2.48", "C 3.35 -4.87 7.44", "C 3.45 -3.52 6.73", "N 2.25 -3.14 6.00", "C 1.14 -2.81 6.88", "H 3.11 -5.66 6.72", "H 2.57 -4.86 8.20", "H 4.30 -5.12 7.93", "H 3.69 -2.74 7.47", "H 4.29 -3.54 6.03", "H 0.74 -3.68 7.41", "H 0.32 -2.36 6.31", "H 1.45 -2.08 7.64", "C 4.76 -5.20 3.56", "C 5.14 -3.74 3.45", "N 4.00 -2.85 3.36", "C 4.44 -1.48 3.23", "H 4.27 -5.54 2.65", "H 4.07 -5.38 4.40", "H 5.64 -5.82 3.73", "H 5.77 -3.45 4.31", "H 5.79 -3.60 2.56", "H 3.60 -0.80 3.09", "H 5.11 -1.35 2.37", "H 5.01 -1.15 4.12", "C 1.29 0.91 3.41", "C 1.22 -0.29 4.34", "N 0.86 -1.54 3.69", "C -0.53 -1.57 3.28", "H 1.61 1.81 3.95", "H 0.31 1.13 2.96", "H 1.99 0.73 2.59", "H 0.51 -0.07 5.16", "H 2.20 -0.42 4.83", "H -0.76 -0.79 2.54", "H -1.21 -1.41 4.13", "H -0.77 -2.52 2.82"], "nearest_atoms_of_the_slab": ["S 0.00 0.00 0.00", "S 4.75 -2.75 0.00", "S 3.17 -5.49 0.00", "S 0.00 -5.49 0.00", "S 3.17 0.00 0.00", "S -1.59 -2.75 0.00", "S 6.34 0.00 0.00", "S 1.58 -8.24 0.00", "S -3.17 -5.49 0.00", "S 6.34 -5.49 0.00", "S 1.58 2.75 0.01", "S 7.92 -2.75 0.00", "S -3.17 0.00 0.00", "S -1.59 -8.24 0.01", "S 1.58 -2.75 0.01", "S 4.75 -8.24 0.01"]}}, "orbital_levels_from_the_vacuum_eV": {"about": "A thin slab's edges differ from a thick crystal's, and may be those of either face. An empty level within 1.2 eV of the vacuum is left out.", "r²SCAN+rVV10": {"clean_slab_over_the_whole_zone": {"highest_filled": -5.95, "lowest_empty": -3.98}, "free_adsorbate": {"highest_filled": -4.68}, "clean_slab_on_the_mesh": {"highest_filled": -6.01, "lowest_empty": -3.9}, "with_the_adsorbate_on_the_mesh": {"highest_filled": -4.58, "lowest_empty": -3.66, "shares_of_those_on_the_adsorbate": [0.99, 0.0]}}, "HSE06": {"clean_slab_over_the_whole_zone": {"highest_filled": -6.12, "lowest_empty": -3.79}, "free_adsorbate": {"highest_filled": -5.32}, "clean_slab_on_the_mesh": {"highest_filled": -6.19, "lowest_empty": -3.69}, "with_the_adsorbate_on_the_mesh": {"highest_filled": -5.18, "lowest_empty": -3.54, "shares_of_those_on_the_adsorbate": [1.0, 0.0]}}}, "runs_below": "They are those on the slab with its adsorbate, and any that ran out of memory. The references' had like inputs, and are left out with their warnings. The first steps were stopped after six on purpose, which the DFT code can call a failure.", "run_times": ["relaxations with a learned potential, and not DFT (97 atoms): 77 s on one shared H100.", "search for poses with the learned potential PET-MAD-S 1.6.0 and D3 (97 atoms): 1,756 s on 16 vCPUs (Intel Xeon).", "r²SCAN+rVV10 first steps from several poses in the DFT code, 3 runs (97 atoms): 351 to 1,255 s each on 8 vCPUs (AMD EPYC, Intel Xeon).", "r²SCAN+rVV10 relaxation, 4 runs (97 atoms): 190 to 464 s each on 8 vCPUs (AMD EPYC, Intel Xeon).", "run in the DFT code that needed more memory, 4 runs: 806 to 907 s each on 8 vCPUs (AMD EPYC, Intel Xeon).", "r²SCAN+rVV10 single point, 2 runs (97 atoms): 331 to 1,518 s each on 16 vCPUs (AMD EPYC, Intel Xeon).", "rev-vdW-DF2 and RPBE single points (97 atoms): 265 s on 8 vCPUs (Intel Xeon).", "HSE06 single point (97 atoms): 601 s on 16 vCPUs (AMD EPYC).", "ωB97M-V single point (97 atoms): 2,779 s on 16 vCPUs (AMD EPYC)."]}